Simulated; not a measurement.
{"formula": "Ge3Te2Se", "space_group": "P-3m1", "property": "band gap", "method": {"name": "HSE06, without phonons or spin–orbit coupling, but for the values that name the coupling", "program": "dft"}, "notes": ["The change that spin–orbit coupling makes to the gap is from HSE06 made self-consistent with it.", "In our tests on 16 gaps under 4 eV, HSE06 with the coupling was 0.2 eV narrower than measured on average, and it can be 1 eV narrower in an ionic crystal."], "caution": "Some of these results are doubtful; see the notes after them.", "structure": {"cell": {"a": 4.118, "c": 10.044}, "sites": [["Ge", "1a", 0, 0, 0], ["Ge", "2d", "1/3", "2/3", 0.3473], ["Te", "2d", "1/3", "2/3", 0.8261], ["Se", "1b", 0, 0, 0.5]], "relaxed_in": "r²SCAN+rVV10", "starting_structure": "a calculated one from the Materials Project"}, "values": {"band_gap_eV": 0.42, "gap_type": "direct", "valence_top_at": "A", "conduction_bottom_at": "A", "least_direct_gap_eV": 0.42, "band_gap_with_spin_orbit_eV": 0.27, "least_direct_gap_with_spin_orbit_eV": 0.27}, "ground_state": {"method": "r²SCAN+rVV10", "program": "dft", "energy_above_hull_meV_per_atom": 64, "band_gap_eV": 0.15, "band_gap_with_spin_orbit_eV": 0.0, "magnetic_order": "none"}, "notes_on_the_results": {"notes": ["In so narrow a gap the coupling may have inverted the bands, which this calculation doesn't check.", "The remaining notes are on the crystal's structure and ground state.", "Another structure of this formula, one from OQMD in space group P3m1, lies 19 meV per atom below the crystal."], "on_the_method": {"known_error": "In our tests on 27 semiconductors to which it gave under 1 eV, HSE06 missed the measured gap by 0.2 eV on average."}}, "run_times": {"this_property": ["HSE06 single point with band energies, 2 runs (6 atoms, 144 k-points): 22 s (bands at 9 k-points) and 22 s (bands at 3 k-points) on 16 vCPUs (AMD EPYC).", "HSE06+SOC single point with band energies, 4 runs (6 atoms, 144 k-points): from 2.5 min to 6.7 min (both of those: bands at 3 k-points) on 16 vCPUs, summing to 14 min.", "Together these used 4.1 vCPU-hours."]}}